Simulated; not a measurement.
{"molecule": "InH2(NH3)", "what": "The cross section and rate for the ionisation of amminedihydridoindium by electrons, with its polarisability, in the gas", "formula": "H5InN", "ligands": {"NH3": "ammine"}, "about": "Each species is calculated as one molecule in vacuum, in its lowest form found. Molecules are chosen to fill series, and some have never been made.", "series": ["The ions of MH2(NH3), in the gas", "The ions of In(NH3)X2, in the gas", "The ions of InH2L (L neutral), in the gas", "The ions of InHₙ(NH3), in the gas"], "method": {"structure": "The lowest form found of the neutral, a doublet, from starts that the learned potential OrbMol-v2 proposed. It was relaxed in ωB97X-D3(BJ), in PySCF.", "cross_section": "The binary-encounter-Bethe (BEB) model of Kim and Rudd (Phys. Rev. A 50, 3954), a formula with no fitted constant, on the binding and kinetic energies of Hartree–Fock orbitals from PySCF 2.15.1. Those are in def2-TZVP. The level with the largest share (100%) of the orbital that ωB97X-D3(BJ)'s ion lacks is moved to ωB97M-V's vertical ionisation energy, as is any that lies above that, and the others keep Hartree–Fock's energies, which are often too deep. The rates depend strongly on those levels, so they're rougher than the peak. It's the total over all the ions that a collision gives, but leaves out excitation followed by autoionisation. Orbitals of like energies are listed together. Atoms beyond Ne have that basis uncontracted, and SBKJC core potentials, after Huo and Kim (Chem. Phys. Lett. 319, 576). Ionisation from those cores is left out.", "on_G₀W₀'s_levels": "The same sum, on ωB97X-D3(BJ)'s orbitals in that basis, with their binding energies from PySCF's G₀W₀ (density-fitted, by analytic continuation), and with no level moved. Each estimates a band of the photoelectron spectrum, without spin–orbit coupling, though beyond about 20 eV a real band often breaks up into satellites. Levels that DFT puts deeper than 40 eV only keep DFT's energies, and are marked so. A level's make-up is Löwdin's, in the free atoms' orbitals. Each spin has levels of its own, which only roughly stand for the ion's multiplets.", "dipole_and_polarisability": "ωB97M-V without its VV10 term, in PySCF, with all electrons in x2c-TZVPPall and diffuse functions. The polarisability is the electronic part alone, from the dipole in small static fields."}, "checks_against_measurements": ["On 13 measured peak cross sections of main-group molecules (etchants, CO2 and halides of Si, Ga, Ge and Sn), BEB on Hartree–Fock's levels is off by a mean of 1.54 Å² (20.6%), and it misses the limits that were set beforehand (20% in values, 50% in their differences, and 85% of those with the right sign). Its mean signed error is -9.8%, and its largest is 3.71 Å². Its differences between related molecules are 38% off, and 10 of the 11 that are clearly not zero have the right sign. On those 13, BEB on G₀W₀'s levels is off by 22.7%, and misses the limits too. On 7 more (alcohols, oxides of nitrogen and C2H2), which are too few to judge, the two are off by 12.5% and 20.6%, or 16.1% and 19.5% with a rough value for SiMe4.", "The rates, and the cross sections away from the peak, aren't checked.", "On 240 measured photoelectron bands up to 20 eV, of 50 small closed-shell molecules with no metal (matched in order), G₀W₀ is off by a mean of 0.24 eV (1.6%) and at most 1.0 eV, which passes the limit of 3% that was set beforehand. On 58 measured first bands of closed shells, many with heavy atoms, G₀W₀ is off by a mean of 0.15 eV (1.3%) and at most 0.5 eV, which passes the limit of 3% that was set beforehand. Radicals' aren't checked.", "On 16 measured polarisabilities (of hydrides, halides, three metallocenes and OsO4), ωB97M-V is off by a mean of 0.31 Å³ (3.6%), which passes the limit of 6% that was set beforehand, as do its trends. It had no case like this one, so this counts as unchecked."], "vertical_ionisation_energy_eV": {"ωB97M-V": 6.52, "PBE0-D3(BJ)": 6.55, "r²SCAN-D4": 6.64, "B2GP-PLYP-D3(BJ)": 6.52, "CCSD(T)": 6.52}, "Hartree–Fock_orbitals_[binding_eV,kinetic_eV,electrons]": [[6.7, 14.9, 1, "moved to the ionisation energy"], [9.8, 17.4, 1], [10.5, 17.5, 1], [11.9, 26.5, 1], [12.5, 30.4, 1], [15.1, 32.5, 1], [15.6, 28.0, 1], [19.1, 36.3, 4], [26.8, 121.9, 10], [33.1, 49.3, 2], [96.3, 89.6, 6], [143.6, 59.7, 2], [424.9, 601.9, 2]], "BEB_cross_section_Å²": {"8 eV": 0.432, "10 eV": 0.975, "12 eV": 1.7, "15 eV": 2.86, "20 eV": 4.47, "30 eV": 6.59, "50 eV": 8.27, "70 eV": 8.51, "100 eV": 8.16, "200 eV": 6.5, "500 eV": 3.92, "1000 eV": 2.42}, "its_peak": {"eV": 68, "Å²": 8.52}, "BEB_rate_coefficient_for_Maxwellian_electrons_m³_per_s": {"kT = 2 eV": {"value": 1.2e-15, "with_the_methods'_highest_and_lowest_ionisation_energies": [1.1e-15, 1.2e-15]}, "kT = 3 eV": {"value": 5.2e-15, "with_the_methods'_highest_and_lowest_ionisation_energies": [4.9e-15, 5.2e-15]}, "kT = 5 eV": {"value": 2.1e-14, "with_the_methods'_highest_and_lowest_ionisation_energies": [2e-14, 2.1e-14]}, "kT = 10 eV": {"value": 7.7e-14, "with_the_methods'_highest_and_lowest_ionisation_energies": [7.5e-14, 7.7e-14]}}, "on_G₀W₀'s_levels": {"G₀W₀_levels_[binding_eV,kinetic_eV,electrons,make-up]": [[6.6, 16.3, 1, "58% In 5p, 20% In 5s"], [9.4, 18.2, 1, "65% H 1s, 30% In 5p"], [10.0, 18.5, 1, "67% H 1s, 28% In 5p"], [11.3, 33.0, 1, "37% N 2p, 31% H 1s"], [11.7, 35.6, 1, "45% N 2p, 27% H 1s"], [14.0, 28.0, 1, "48% N 2p, 30% In 5s"], [14.4, 25.1, 1, "40% N 2p, 37% In 5s"], [18.2, 37.2, 4, "66% N 2p, 31% H 1s"], [23.4, 120.2, 10, "99% In 4d"], [29.2, 50.1, 2, "60% N 2s, 35% H 1s"], [84.0, 89.9, 6, "100% In 4p", "DFT's"], [127.2, 60.5, 2, "99% In 4s", "DFT's"], [393.5, 601.4, 2, "100% N 1s", "DFT's"]], "BEB_cross_section_Å²": {"8 eV": 0.384, "10 eV": 0.942, "12 eV": 1.77, "15 eV": 3.02, "20 eV": 4.77, "30 eV": 7.16, "50 eV": 9.02, "70 eV": 9.28, "100 eV": 8.91, "200 eV": 7.11, "500 eV": 4.29, "1000 eV": 2.65}, "its_peak": {"eV": 67, "Å²": 9.28}, "BEB_rate_coefficient_for_Maxwellian_electrons_m³_per_s": {"kT = 2 eV": 1.1e-15, "kT = 3 eV": 5.2e-15, "kT = 5 eV": 2.2e-14, "kT = 10 eV": 8.2e-14}, "agreement": "Its first level, at 6.59 eV, is 1% above ωB97M-V's vertical ionisation energy. Its peak is 9% above that on Hartree–Fock's levels, and its rate at kT = 3 eV is 2% above theirs."}, "in_ωB97M-V": {"dipole_moment_D": 4.56, "mean_polarisability_Å³": 9.94}, "atoms_in_ωB97X-D3(BJ)_Å": "In 0.000 0.000 0.000; H -0.228 -1.471 0.928; H 0.244 1.522 0.837; N 2.377 -0.385 -0.310; H 2.820 -0.432 0.601; H 2.555 -1.258 -0.793; H 2.813 0.365 -0.835", "run_times": ["ωB97X-D3(BJ) relaxations of a neutral species, with its vibrations, and its single points in four functionals and with spin–orbit coupling, and its ions at that structure, its Hartree–Fock orbitals and its dipole in small fields, in PySCF (7 atoms): 205 s on 4 vCPUs (AMD EPYC).", "ωB97X-D3(BJ) single points of a neutral and its cation, with the neutral's Hartree–Fock orbitals and G0W0 levels, in PySCF (7 atoms): 21 s on 4 vCPUs (Intel Xeon)."]}